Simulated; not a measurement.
{"formula": "Rb2Bi2USe6", "space_group": "C2/m", "property": "altermagnetism and spin splitting", "method": {"name": "r²SCAN+rVV10", "program": "dft", "known_error": "Its classing of a given order agreed with a second analysis for all 137 antiferromagnets in our tests, so it is as sure as the calculated order and structure."}, "notes": ["These values belong to the calculated collinear order, which may well not be the real one, and another order would have others.", "In the calculated order, spins are opposed in all of the U–U pairs at 7.29 Å and in none at 7.32 Å. The real crystal's pattern can be another.", "The values leave out spin–orbit coupling.", "The remaining notes are on the crystal's structure and ground state.", "A partly filled 5f shell has several states in r²SCAN, and a calculation can end in one that is up to 0.1 eV per atom above the lowest, with another gap and another ranking of the magnetic orders.", "The moments on uranium are the spins alone, without the orbital moment, which opposes the spin and is usually as large or larger. The real moments on uranium, and their order, may be quite different, or they may vanish.", "r²SCAN puts the filled 5f levels of uranium too high and the empty ones too low, so the real gap may be much wider than r²SCAN's.", "The ground state's band edges weren't searched for again with spin–orbit coupling, so its gap with that may be too wide. The ground state's two gaps alone don't show whether spin–orbit coupling has inverted the bands.", "With spin–orbit coupling a gap in r²SCAN+rVV10 is usually too narrow, unless the bands are inverted, so it needn't be nearer the real one than the gap without.", "r²SCAN+rVV10 can choose the wrong magnetic order, or give one to a crystal that really has none."], "structure": {"cell": {"a": 7.323, "b": 12.612, "c": 8.44, "beta": 107.31}, "sites": [["Rb", "4g", 0, 0.1699, 0], ["Bi", "4h", 0, 0.3308, 0.5], ["U", "2c", 0, 0, 0.5], ["Se", "4i", 0.2547, 0, 0.3032], ["Se", "8j", 0.2331, 0.1616, 0.7004]], "relaxed_in": "r²SCAN+rVV10", "starting_structure": "a calculated one from the Alexandria database"}, "values": {"is_altermagnet": false, "largest_spin_moment_within_a_sphere_μB": 2.0}, "ground_state": {"method": "r²SCAN+rVV10", "program": "dft", "energy_above_hull_meV_per_atom": 0, "magnetic_order": "antiferromagnetic"}, "notes_on_the_results": {"notes": ["It isn't an altermagnet, since a translation takes one spin's atoms to the other's, which makes the two spins' bands the same at every k-point. None of the orders that were searched is one.", "The remaining notes are on the crystal's structure and ground state.", "The spins lie 7.3 Å or more apart and hardly couple, so they would be paramagnetic at all but the lowest temperatures."]}}